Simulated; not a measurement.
{"formula": "Sr2ZnTaO6", "space_group": "P2_1/c", "property": "Bader charges", "method": {"name": "r²SCAN, with Bader's analysis of the density", "program": "our DFT code", "known_error": "In our tests on over 100 crystals, our DFT code's and VASP's mean charges of an element differed by 0.01 e in the median, and by about 0.3 e at most, in perchlorates, where our DFT code's match a calculation with all the electrons."}, "notes": ["A Bader charge is not an oxidation state: in a salt it's usually smaller, and in an alloy it also counts how the atoms share the space.", "Our own script averages the atoms' charges, and gives any maximum of the density on a bond between two like atoms of a non-metal or metalloid to those atoms.", "Electrons between the atoms, as in an electride, count as an atom's unless the density has a maximum there.", "The values leave out spin–orbit coupling.", "The remaining notes are on the crystal's structure and ground state.", "r²SCAN can give a metal moments that are too large, or that the real one lacks, and can choose the wrong order."], "caution": "The crystal's structure or ground state is in some doubt; see the notes after the results.", "values": {"mean_charges_e": {"Sr": 1.64, "Zn": 1.49, "Ta": 2.93, "O": -1.28}, "mean_basin_volumes_Å3": {"Sr": 15.8, "Zn": 7.9, "Ta": 8.8, "O": 12.9}}, "structure": {"cell": {"a": 5.648, "b": 5.616, "c": 9.748, "beta": 125.39}, "sites": [["Sr", "4e", 0.2468, 0.0138, 0.7493], ["Zn", "2a", 0, 0, 0], ["Ta", "2d", 0.5, 0, 0.5], ["O", "4e", 0.209, 0.2261, 0.4741], ["O", "4e", 0.2486, 0.7339, 0.4738], ["O", "4e", 0.3044, 0.005, 0.2542]], "relaxed_in": "r²SCAN", "starting_structure": "a calculated one from the Alexandria database"}, "ground_state": {"method": "r²SCAN", "program": "our DFT code", "energy_above_hull_meV_per_atom": 69, "magnetic_order": "ferromagnetic"}, "notes_on_the_results": {"notes": ["The remaining notes are on the crystal's structure and ground state.", "The crystal's carriers and moments are those of holes in its anions' p bands. A functional without exact exchange spreads such holes too far, and so can a hybrid on the same symmetric structure. A real crystal would probably trap them, on single anions or in bonds between two, and not be a magnetic metal."]}, "run_times": {"this_property": ["Our DFT code, r²SCAN single point with Bader charges (20 atoms, 350 k-points, spin-polarised): 69 s on 16 vCPUs (AMD EPYC)."]}}